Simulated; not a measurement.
{"formula": "K3Au3Sb2", "space_group": "R-3m", "property": "point defect", "of": {"defect": "Sr on Au's site"}, "method": {"name": "r²SCAN+rVV10 supercell at one k-point, searched from several starting structures in PBEsol, corrected for its size, and set against HSE06's band edges", "program": "VASP 6.6.1, with our DFT code for the band edges and the permittivity, and pydefect 0.10.1 for the correction"}, "notes": ["Charges from +1 to −1 were calculated, in a supercell of 48 atoms whose images lie 11.8 Å apart. There, at one mean-value k-point, away from Γ, VASP relaxed eleven defect structures with PBEsol, and then, with r²SCAN+rVV10, the best at each charge that the defect held. A relaxation stops, often at its first step in the second functional, once it is predicted to gain under 4 meV more in the first or 8 meV in the second, and that gain is counted. One that runs out of steps may have up to 50 meV left. The size correction (after Kumagai and Oba) uses a static permittivity of 14.5 to 17.2 by axis.", "Only the nearest neighbours are listed, so longer bonds may be left out.", "The remaining notes are on the crystal's structure and ground state.", "Without spin–orbit coupling, a narrow gap in r²SCAN+rVV10 of a compound of Sb, Te, Hg or Tl can be too wide as well as too narrow.", "With spin–orbit coupling a gap in r²SCAN+rVV10 is usually too narrow, so it needn't be nearer the real one than the gap without."], "caution": "Some of these results are doubtful; see the notes after them.", "structure": {"cell": {"a": 6.154, "c": 21.542}, "sites": [["K", "3a", 0, 0, 0], ["K", "6c", 0, 0, 0.4204], ["Au", "9d", 0.5, 0, 0.5], ["Sb", "6c", 0, 0, 0.2599]], "relaxed_in": "r²SCAN+rVV10", "starting_structure": "a measured one from the Crystallography Open Database"}, "values": {"host_band_gap_eV": 1.39, "stable_charges": [1, 0], "further_charges_may_be_stable": true, "transition_levels": [{"charges": "+1/0", "above_valence_band_eV": 1.38, "below_conduction_band_eV": 0.01, "kind": "shallow donor"}], "formation_energy_with_fermi_level_at_valence_band_top_eV": {"+1": 1.22, "0": 2.6}, "formation_energy_with_fermi_level_in_mid_gap_eV": 1.92, "growth_for_these_energies": {"favours_the_defect": "most", "chemical_potentials_from_elements_at_0_K_eV": {"Sr": -2.13, "Au": -0.12}, "in_equilibrium_with": ["solid K₂AuSb from the Materials Project", "solid SrAu₅ from the Materials Project", "solid SrAuSb"]}}, "ground_state": {"method": "r²SCAN+rVV10", "program": "our DFT code", "energy_above_hull_meV_per_atom": 0, "magnetic_order": "none"}, "notes_on_the_results": {"notes": ["Aligned by the mean electrostatic potential, HSE06's valence-band top lies 0.21 eV below r²SCAN+rVV10's, and its conduction-band bottom 0.06 eV above r²SCAN+rVV10's, whose gap is 1.12 eV with the supercell's settings. These values leave out spin–orbit coupling, which narrows the ground state's gap by 0.31 eV. Unless it is said below, a deep level stays put while those edges move, so its depth changes by that edge's shift.", "The level (+1/0) is shallow: no deeper state of its electron was found by a search that began in PBEsol, and a hydrogen-like model with a calculated band mass of 0.22 free-electron masses binds it by roughly 0.013 eV.", "At a charge of +1, it has 4 Au at 3.09 to 3.13 Å, 2 Sb at 3.13 Å and 4 K at 3.72 to 3.75 Å, where Au had 2 Sb at 2.68 Å, 4 Au at 3.08 Å and 4 K at 3.52 Å.", "At a charge of −1 the extra electrons spread widely from each of the search's usual starting structures that settled in PBEsol, whose conduction band lies too low. So four distorted starting structures were relaxed again at a k-point where that band lies 0.25 eV higher. None gave a settled structure with those electrons localised in the gap. A DX centre isn't ruled out.", "With the Fermi level at the valence-band top, the formation energy is 4.63 eV at a charge of −1. By these runs that charge is never stable, and in a larger cell the defect may not keep it.", "The supercell's shape and volume were held, and the strain around this Sr reaches its images, so the formation energies may be too high or too low."], "on_the_method": {"known_error": "Twenty donors' levels were 0.15 eV from measured ones on average, but the seven deeper than 0.1 eV were 0.4 off and the worst 1.4; formation energies were 0.5 eV off for Schottky and Frenkel pairs, nearly all in halides, and a like calculation of neutral oxygen vacancies was 0.8 eV off."}}, "run_times": {"this_property": ["Our DFT code, r²SCAN single point, 2 runs (8 atoms): 7 s (50 k-points) and 10 s (196 k-points) on 4 vCPUs (AMD EPYC).", "Our DFT code, r²SCAN single point with band energies, 2 runs (8 atoms, 50 k-points): 9 s (bands at 26 k-points) and 13 s (bands at 48 k-points) on 4 vCPUs (AMD EPYC).", "Our DFT code, HSE06 single point with band energies (8 atoms, 108 k-points, bands at 2 k-points): 86 s on 16 vCPUs (Intel Xeon).", "Our DFT code, r²SCAN single point with band energies (8 atoms, 108 k-points, bands at 4 k-points): 8 s on 4 vCPUs (Intel Xeon).", "Our DFT code, r²SCAN DFPT Γ-point phonons, permittivity and Born charges with their ground state (8 atoms, 108 k-points, 7×7×7 k-mesh for the density and further k-points of its own for the field's response): 2.6 min on 16 vCPUs (Intel Xeon).", "pydefect, finite-size charge corrections, 12 runs: 2 to 3 s each on 4 vCPUs, summing to 29 s.", "Its runs, timed or not, include those on the perfect crystal, and any on an element, but not those behind its hull of competing phases."]}}